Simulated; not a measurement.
{"film": "amorphous In–Zn oxide (In:Zn = 1:2)", "defect": "one added H", "method": "Plane-wave PAW DFT in VASP 6.6.1, with the potentials In_d, Ga_d_GW, Zn, O and H, at 450 eV, in a periodic amorphous cell of about 72 metal atoms, made self-consistent at the one k-point (¼, ¼, ¼). Each run begins with a rough one in PBEsol, which in a charged cell gives a BRMIX warning, as it starts from neutral atoms. Every run is a single point at a structure that r²SCAN relaxed in our DFT code, in a cell that a learned potential had quenched. A defect's structure is a minimum from a search about one site. It needn't be the lowest there, nor its charge the stable one. The cell has one defect for about 100 O, and a uniform background cancels any charge. Its O are matched to the perfect film's by the least movement, which also names any vacant site, and a distance from the defect is from the nearest of that site and its H. r²SCAN and LAK are meta-GGAs, and HSE06 is a screened hybrid. A shift is a core electron's binding energy, as XPS sees it, less its element's mean in the perfect cell. An initial-state shift has no hole, and is that of the depth of r²SCAN's 1s level, for the metals too. A shift with the hole comes from the cost in total energy of taking an electron from one atom's O 1s, In 3d, Ga 2p or Zn 2p shell and out of the cell, while the valence electrons relax, without spin, and the atoms and the other core electrons are held. That cost less the 1s level's depth is set against its mean over eight O, or two atoms of that metal, drawn at random from the perfect cell, and the difference is added to the initial-state shift. A defect's cell is aligned with the perfect one on the levels of the half of the atoms that lie furthest from the defect. The atoms described are any hydroxyl's O, the nearest metal to any H on metal and, where electrons are trapped, the nearby metal or pair of metals whose spheres gain most s electrons in r²SCAN. Beside an H, those must also match the metals that hold the electrons in our DFT code. If that leaves no O or no metal, the most changed one is added, which is that within 4 Å whose 1s level the defect moves most, up or down. In, Ga and Zn count as bonded to O within 2.65, 2.35 and 2.5 Å, and to H within 2.45, 2.2 and 2.25, and H to O within 1.3.", "film's_making": "The film is modelled by 7 cubic, periodic and stoichiometric cells of 156 atoms, with no surface and no hydrogen of their own. A learned potential cooled each from a melt, at 10 K/ps from 1,900 to 700 K, at no pressure. 1 more of this film's cells was dropped for beginning to crystallise. r²SCAN relaxed the cells to zero pressure, though a cube keeps a shear stress of about 1 GPa, and aged them: it put a vacancy (neutral, and +2) or a proton at each O, or a hydride beside each metal atom, relaxed, undid that and relaxed again, and kept any form that was over 0.04 eV lower with no O–O or metal–metal bond. A wider search can still find lower ones. A sputtered or ALD film isn't made so, and its structure may differ.", "known_errors": "An initial-state shift can have the wrong sign beside a defect: in our first 450 or so defects, r²SCAN's hole added 0.4 to 1.0 eV at a hydroxyl, and took 0.3 to 1.0 eV from a metal with trapped electrons, 0.2 ± 0.1 from a hydride's metal and 0.1 ± 0.2 from an O beside a vacancy. Beside a charged defect that was alone, with no free carriers, the shifts would be roughly 0.2 eV higher for each positive charge and lower for each negative one, which can be 100% of them, and that isn't added. The few drawn atoms leave the zero of the shifts with a hole unsure by about 0.04 eV, or 8% of a shift of 0.5 eV. In five defects' cells, a cutoff of 600 eV or four k-points moved r²SCAN's shifts by at most 0.01 eV, or 2% of their mean size. Between gases, such shifts were within about 5% of those of PySCF with all electrons, though each metal had only two or three gases. No larger cell was tried, and no second code has repeated a film.", "lab_check": "Against hydroxyls' measured O 1s shifts in eight crystalline hydroxides and oxyhydroxides, r²SCAN's were 14% (0.16 eV) off on average, mostly too small, which passes our bar of 25%. LAK's and HSE06's were 12% off. In amorphous InGaZnO₄, ZnGa₂O₄ and ZnAl₂O₄, seven separations of O 1s from a metal's line, less the same in that metal's own oxide, were 92% (0.23 eV) off in r²SCAN, which misses that bar, though the sources themselves scatter by 0.1 to 0.3 eV. The shifts of metal–metal bonds in GaSe and InSe had the right sign and were 33% too small, but are too few for a test. No shift at a vacancy or a hydride was checked.", "series": "XPS shifts: added H atoms in amorphous In–Zn oxide (In:Zn = 1:2)", "cell": {"name": "cell 2, site 138", "atoms_with_no_defect": "In24 Zn48 O84", "side_Å": 12.53, "film's_density_g/cm³": 6.17}, "charge": "+1", "hydrogen_is": "a hydroxyl", "atoms_within_4_Å_of_the_defect_or_described_below,_by_their_numbers_in_this_cell,_xyz_in_Å": "H 156: 0.00 0.00 0.00; O 106: -0.58 -0.13 0.84; O 92: 0.81 0.41 -1.18; Zn 68: -0.63 1.78 1.54; Zn 46: 1.05 -1.60 -1.75; Zn 43: 0.26 -0.70 2.50; Zn 48: -2.29 -1.14 0.69; Zn 61: -0.70 1.00 -2.42; O 153: 1.22 2.29 1.21; O 119: 2.23 -2.01 -0.14; In 18: 3.05 -0.07 -0.50; O 138: -2.29 1.47 -1.52; In 15: 1.40 2.62 -0.99; O 101: -0.20 -3.08 -1.44; O 133: -2.91 -1.52 -1.14; O 143: -0.87 0.76 3.40; Zn 45: -1.59 -2.18 -2.45; O 140: 2.14 -1.29 2.67; O 91: -0.93 -0.64 -3.51; O 129: -3.52 0.16 1.48; O 79: -2.10 -2.97 1.40; Zn 41: 2.74 1.57 2.30; O 127: -0.42 3.77 -1.00", "about_this_form": ["This form is a minimum in r²SCAN, but not in HSE06. Relaxing it in HSE06 in our DFT code led to another structure, with a move of 0.6 Å. All values here, HSE06's included, are at r²SCAN's structure."], "atoms": [{"line": "O 1s of atom 106", "is": "a hydroxyl's O", "neighbours_(and_how_many_O_each_metal_has)": "Zn at 1.95 Å (4 O), Zn at 1.99 Å (4 O), Zn at 2.04 Å (4 O); H at 1.030 Å", "from_the_defect_Å": 1.03, "in_the_perfect_film": "Zn at 1.92 Å (4 O), Zn at 1.95 Å (4 O), Zn at 1.96 Å (4 O), Zn at 2.01 Å (4 O)", "moved_from_there_Å": 0.32, "initial-state_shift_in_r²SCAN_eV": 0.76, "of_which_the_change_from_the_perfect_film_eV": 0.47, "shift_with_the_hole_eV": {"r²SCAN": 1.37, "LAK": 1.46, "HSE06": 1.35}}, {"line": "Zn 2p of atom 46", "is": "the most changed metal within 4 Å", "neighbours": "O at 1.95, 2.00, 2.04 and 2.10 Å; nearest metal Zn at 2.79 Å", "from_the_defect_Å": 2.59, "in_the_perfect_film": "O at 1.95, 1.97, 1.99 and 2.03 Å; nearest metal Zn at 2.85 Å", "moved_from_there_Å": 1.4, "initial-state_shift_in_r²SCAN_eV": 0.49, "of_which_the_change_from_the_perfect_film_eV": 0.22, "shift_with_the_hole_eV": {"r²SCAN": 0.48, "LAK": 0.5, "HSE06": 0.46}}], "other_atoms_within_4_Å": {"columns": "the atom (and its neighbours), its distance from the defect in Å, its initial-state shift in r²SCAN, and the change in that from the perfect film, in eV", "rows": ["O 92 (In2Zn2) 1.49 0.18 0.14", "Zn 68 (4 O) 2.44 0.53 -0.02", "Zn 43 (4 O) 2.61 0.34 0.07", "Zn 48 (4 O) 2.65 -0.23 0.04", "Zn 61 (4 O) 2.72 0.23 0.04", "O 153 (InZn3) 2.86 0.53 0.21", "O 119 (In2Zn2) 3.01 0.09 -0.16", "In 18 (5 O) 3.09 0.15 -0.08", "O 138 (InZn2) 3.12 -0.15 -0.08", "In 15 (6 O) 3.12 0.34 0.07", "O 101 (InZn3) 3.40 0.31 -0.13", "O 133 (InZn3) 3.47 0.22 -0.01", "O 143 (Zn5) 3.59 -0.15 -0.05", "Zn 45 (4 O) 3.64 -0.29 -0.12", "O 140 (In2Zn2) 3.66 -0.01 -0.11", "O 91 (InZn3) 3.69 0.17 0.04", "O 129 (InZn2) 3.82 -0.07 -0.13", "O 79 (In2Zn2) 3.90 0.03 -0.01", "Zn 41 (4 O) 3.91 0.11 -0.19", "O 127 (InZn3) 3.92 0.13 0.09"]}, "initial-state_shifts_in_r²SCAN_of_the_cell's_83_O_other_than_a_hydroxyl's": {"mean_change_from_the_perfect_film_of_the_12_within_4_Å_eV": -0.02, "greatest_eV": {"here": 0.72, "at_the_same_sites_in_the_perfect_film": 0.76}, "number_over_+0.8_eV": {"here": 0, "at_the_same_sites_in_the_perfect_film": 0}}, "rough_addition_to_the_shifts_beside_the_defect_if_it_were_alone,_with_no_background_or_free_carriers,_as_a_point_charge_in_the_film's_calculated_static_permittivity_eV": 0.19, "mean_seconds_for_one_hole_on_16_vCPUs,_with_the_last_two_starting_from_r²SCAN's_orbitals": {"the start in PBEsol": 198, "r²SCAN": 359, "LAK": 348, "HSE06": 1920}, "run_times": ["r²SCAN ground state, with core levels and field gradients, in VASP, 2 runs (156 to 157 atoms): 508 to 714 s each on 16 vCPUs (AMD EPYC).", "single points with a core hole in r²SCAN, then LAK, then HSE06, in VASP, 2 runs (157 atoms): 2,650 to 3,005 s each on 16 vCPUs (Intel Xeon).", "LAK ground state, with core levels and field gradients, in VASP (157 atoms): 929 s on 16 vCPUs (AMD EPYC).", "HSE06 ground state, with core levels and field gradients, in VASP (157 atoms): 2,010 s on 16 vCPUs (Intel Xeon)."]}